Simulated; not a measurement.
{"formula": "BaPbTeSe", "space_group": "P4/mmm", "property": "band gap", "method": {"name": "HSE06, without phonons or spin–orbit coupling, but for the values that name the coupling", "program": "dft", "known_error": "In our tests on 56 compounds of Tl, Pb or Bi, HSE06 without spin–orbit coupling missed the measured gap by 0.5 eV on average, and was usually too wide."}, "notes": ["The change that spin–orbit coupling makes to the gap is from HSE06 made self-consistent with it.", "The gap with the coupling is the one to compare with measurement.", "In our tests on 16 gaps under 4 eV, HSE06 with the coupling was 0.2 eV narrower than measured on average, and it can be 1 eV narrower in an ionic crystal.", "The remaining notes are on the crystal's structure and ground state.", "The ground state's two gaps alone don't show whether spin–orbit coupling has inverted the bands."], "values": {"band_gap_eV": 1.44, "gap_type": "indirect", "valence_top_at": "X", "conduction_bottom_at": "R", "least_direct_gap_eV": 1.52, "least_direct_gap_at": "R", "band_gap_with_spin_orbit_eV": 0.39, "least_direct_gap_with_spin_orbit_eV": 0.5}, "structure": {"cell": {"a": 4.616, "c": 6.693}, "sites": [["Ba", "1a", 0, 0, 0], ["Pb", "1d", 0.5, 0.5, 0.5], ["Te", "1b", 0, 0, 0.5], ["Se", "1c", 0.5, 0.5, 0]], "relaxed_in": "r²SCAN+rVV10", "starting_structure": "a calculated one from the Alexandria database"}, "ground_state": {"method": "r²SCAN+rVV10", "program": "dft", "energy_above_hull_meV_per_atom": 63, "band_gap_eV": 1.22, "band_gap_with_spin_orbit_eV": 0.28, "magnetic_order": "none"}, "run_times": {"this_property": ["HSE06 single point with band energies (4 atoms, 108 k-points, bands at 4 k-points): 12 s on 16 vCPUs (Intel Xeon).", "HSE06+SOC single point with band energies, 2 runs (4 atoms, 108 k-points): 1.8 min (bands at 4 k-points) and 2.3 min (bands at 1 k-point) on 16 vCPUs (Intel Xeon).", "Together these used 69 vCPU-minutes."]}}